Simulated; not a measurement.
{"property": "hyperfine couplings of a paramagnetic defect, as ESR and ENDOR would see them", "host": "zinc-blende InP", "formula": "InP", "defect": "N on a site of P next to an interstitial H", "symbol": "N_P–H_i", "charge": 0, "spin_S": "1/2", "method": "Every coupling is calculated by DFT, and not measured, in the plane-wave PAW program VASP 6.6.1 (a patched build), with the tensors as in Szász, Hornos, Marsman and Gali (Phys. Rev. B 88, 075202). Each is under its method's name: the screened hybrid HSE06; DD-PBE0, an unscreened hybrid with a share of 1/ε∞ = 0.103 of exact exchange (with ε∞ from r²SCAN in our DFT code); the meta-GGA r²SCAN; or the GGA PBEsol. With less exact exchange a trapped carrier tends to spread further. The cell has 216 sites, on r²SCAN's lattice from our DFT code, with one mean-value k-point, a cutoff of 400 eV and the PAW files H, In, N and P_GW. The starting structure and the spin came from an earlier search over sites, shapes and spins, in r²SCAN and HSE06 in our DFT code. HSE06 relaxed it at that spin, aiming at forces under 0.05 eV/Å. Each method was then made self-consistent at that one structure and spin, from HSE06's orbitals. To show the one k-point's error, which is probably smaller in the hybrids, PBEsol was also run on a 2×2×2 Monkhorst–Pack mesh. The contact term includes VASP's perturbative term for the core's polarisation at N, which VASP finds with a GGA's potential in every method. It leaves out the frozen core's polarisation at In and P. No quadrupole coupling is given for In, as the field gradient there depends too much on the PAW file or on spin–orbit coupling. The calculation is scalar-relativistic, with no spin–orbit coupling, and so has no g shift and no orbital term. It has no vibrations either. Nuclear spins, moments and abundances are from EasySpin's table, after Stone (IAEA INDC(NDS)-0658 and 0650).", "lab_check": "For nuclei other than transition-metal guests' own, the method passed its check against 73 measured couplings of 45 centres: HSE06's median error in a coupling's size was 7%, with 65 within 30%. DD-PBE0's was 7%, r²SCAN's 10% and PBEsol's 19%. HSE06's median error in 16 measured quadrupole couplings' sizes was 8%, and 58 of 71 centres had the point group of their source's model. Signs weren't checked, and many of the measured values were read from abstracts or from others' tables. Another 8 measured centres have no finished calculation.", "known_error": "In tests in HSE06 on a few centres, the largest coupling of the atom with the most spin changed by up to 7% in a cell twice as large (5 centres, in SiC, AlN, Si₃N₄ and HfO₂), by up to 3% with a higher cutoff and finer grids (9 centres), and by under 1% when relaxed further (10). In the first two of those tests, weaker couplings changed by up to 11% and 6%. All of those were at the Γ point. For five more centres in smaller cells of InGaZnO₄, In₂O₃ and ZnO, three of them at a mean-value point, the higher cutoff and finer grids changed none by over 4%. In narrower gaps the spin reaches further, and the errors are larger: for Se⁺ in Si, in PBEsol, 512 sites on a mesh changed the nearest Si's coupling by about 20%, and a weaker one by over a factor of two. Each PAW file was tested on a few small radicals or free ions, against all-electron X2C in PySCF in the same functional, with the coupling's operator by our own code. Each isotope below has VASP's error in a for the worst test with s-like spin, and for the worst with pure p or d spin, whose a comes from polarisation alone, where there was such a test. Those errors are percentages of the all-electron HSE06 value, and a positive one lies on the side away from zero. With p or d spin, much of r²SCAN's and PBEsol's difference from HSE06 in a is this error in the core's treatment, so b and the atoms' spins compare the functionals more fairly. The field gradients weren't tested in that way. Quadrupole couplings of B, Zn, Ga, Ge and In may be somewhat off. Searching 61 defects again, with three times the random moves, found a lower state at 7 of their 183 stable charges (4%).", "definitions": "Couplings are for H = S·A·I, with the state's whole spin S, and include the sign of the isotope's magnetic moment. The isotropic part a is the contact term. The axial part b is half of the dipolar principal value of largest size, so an axial tensor has a + 2b along its axis and a − b across it. At g = 2, 28.0 MHz splits a line by 1 mT. Vzz is the electric field gradient's principal value of largest size, and η is |Vxx − Vyy|/|Vzz|. In the methods other than HSE06, b and Vzz are from the principal values whose axes lie nearest to HSE06's. An atom's spin is the net spin, in electrons, of all the space that is nearer to it than to any other atom, so a vacancy's is shared among its neighbours. The parts by angular momentum are those within its PAW sphere, which misses much of a diffuse orbital and can take in some of a neighbour's. Places are in Å from the defect's middle. They and the axes are in the Cartesian frame of the primitive cell below. A small v is a vacancy.", "structure_in_HSE06": {"in_words": "One H lies between the sites, with 1 N at 1.03 Å and 4 In at 2.32 to 2.60 Å. One N lies 0.58 Å from a 4-fold site of P, with 1 H at 1.03 Å and 3 In at 2.23 Å. Those two atoms are 1.03 Å apart.", "atoms_as_element_x_y_z_spin": ["H 0.30 0.30 -0.30 0.21", "N -0.30 -0.30 0.30 0.06", "In -1.40 1.30 1.40 0.01", "In 1.30 -1.40 1.40 0.01", "In -1.40 -1.40 -1.30 0.01", "In 1.64 1.63 -1.64 0.27"]}, "spin_on_all_atoms_by_element": {"HSE06": {"H": 0.21, "In": 0.41, "N": 0.06, "P": 0.32}, "DD-PBE0": {"H": 0.2, "In": 0.4, "N": 0.06, "P": 0.34}, "r²SCAN": {"H": 0.2, "In": 0.39, "N": 0.07, "P": 0.34}, "PBEsol": {"H": 0.18, "In": 0.4, "N": 0.06, "P": 0.37}, "PBEsol on the mesh": {"H": 0.18, "In": 0.39, "N": 0.06, "P": 0.37}}, "isotopes": {"¹⁴N": {"I": "1", "γ/2π_MHz/T": 3.078, "Q_barn": 0.02044, "natural_abundance_percent": 99.632, "tests_on_radicals": {"with s-like spin": {"all_electron_a_in_HSE06_MHz": 127, "VASP's_error_percent": {"HSE06": 2, "r²SCAN": 13, "PBEsol": 5}}, "with pure p spin": {"all_electron_a_in_HSE06_MHz": 26.2, "VASP's_error_percent": {"HSE06": 6, "r²SCAN": 67, "PBEsol": 22}}, "VASP's_error_in_b_in_HSE06_percent": 3}}, "¹H": {"I": "1/2", "γ/2π_MHz/T": 42.577, "natural_abundance_percent": 99.9885, "tests_on_radicals": {"with s-like spin": {"all_electron_a_in_HSE06_MHz": 1440, "VASP's_error_percent": {"HSE06": 0, "r²SCAN": 1, "PBEsol": 0}}}}, "¹¹⁵In": {"I": "9/2", "γ/2π_MHz/T": 9.386, "Q_barn": 0.77, "natural_abundance_percent": 95.71, "tests_on_radicals": {"with s-like spin": {"all_electron_a_in_HSE06_MHz": 3007, "VASP's_error_percent": {"HSE06": -1, "r²SCAN": 1, "PBEsol": 4}}, "with pure p spin": {"all_electron_a_in_HSE06_MHz": -489, "VASP's_error_percent": {"HSE06": 8, "r²SCAN": 53, "PBEsol": 2}}, "VASP's_error_in_b_in_HSE06_percent": 2}}, "³¹P": {"I": "1/2", "γ/2π_MHz/T": 17.251, "natural_abundance_percent": 100.0, "tests_on_radicals": {"with s-like spin": {"all_electron_a_in_HSE06_MHz": 1159, "VASP's_error_percent": {"HSE06": 2, "r²SCAN": -4, "PBEsol": 3}}, "with pure p spin": {"all_electron_a_in_HSE06_MHz": 131, "VASP's_error_percent": {"HSE06": 14, "r²SCAN": -21, "PBEsol": 31}}, "VASP's_error_in_b_in_HSE06_percent": -1}}}, "about_the_shells": "No symmetry was imposed on the runs. The approximate point group has those of the crystal's operations that keep the nearby atoms within 0.07 Å (0.2 Å in a flexible network, if its bonds match), and the main spins and their couplings within 15%, in HSE06 or on a mesh if one was run. Spins and tensors are averaged over it, since the supercell and its k-point often have less symmetry than the defect. Where they split like nuclei by more than that, the group found is too low. A shell is the nuclei of one element that lie about as far from the defect's middle and whose principal values match within about 5% of the largest, by symmetry or by chance. Its values are their mean, and its place, neighbours and axis are those of one of them. Only the defect's own atoms, those with the most spin and the most strongly coupled are given, and none that lies nearly as close to the defect's image in the next cell. The values are for one frozen structure, whose spin can be gathered on fewer atoms than ESR finds. A real centre that hops or tunnels between like distortions shows their average, and one on another of the host's sites may differ.", "approximate_point_group": "C3v", "shells": [{"nucleus": "¹⁴N", "count": 1, "role": "the defect's own", "place_Å": "-0.30 -0.30 0.30", "from_the_nearest_atom_with_the_most_spin_Å": 3.35, "neighbours": "1 H at 1.03 Å and 3 In at 2.23 Å", "spin_on_each_atom": {"HSE06": 0.062, "DD-PBE0": 0.059, "r²SCAN": 0.07, "PBEsol": 0.055, "PBEsol on the mesh": 0.056}, "spin_in_its_sphere_in_HSE06": {"s": 0.018, "p": 0.038}, "isotropic_a_MHz": {"HSE06": 55.0, "DD-PBE0": 55.6, "r²SCAN": 54.4, "PBEsol": 55.9, "PBEsol on the mesh": 55.4}, "core's_part_of_a_in_HSE06_MHz": -1.85, "axial_b_MHz": {"HSE06": 3.35, "DD-PBE0": 3.0, "r²SCAN": 3.46, "PBEsol": 2.48, "PBEsol on the mesh": 2.58}, "principal_values_in_HSE06_MHz": [61.7, 51.7, 51.7], "axis_of_b_in_HSE06": "-0.58 -0.58 0.58", "quadrupole_coupling_eQVzz/h_MHz": {"HSE06": 0.03, "DD-PBE0": 0.12, "r²SCAN": 0.18, "PBEsol": 0.08, "PBEsol on the mesh": 0.07}}, {"nucleus": "¹H", "count": 1, "role": "the defect's own", "place_Å": "0.30 0.30 -0.30", "from_the_nearest_atom_with_the_most_spin_Å": 2.32, "neighbours": "1 N at 1.03 Å", "spin_on_each_atom": {"HSE06": 0.215, "DD-PBE0": 0.199, "r²SCAN": 0.199, "PBEsol": 0.18, "PBEsol on the mesh": 0.182}, "spin_in_its_sphere_in_HSE06": {"s": -0.005, "p": 0.013}, "isotropic_a_MHz": {"HSE06": -25.6, "DD-PBE0": -18.2, "r²SCAN": -25.7, "PBEsol": -10.9, "PBEsol on the mesh": -10.9}, "axial_b_MHz": {"HSE06": 19.4, "DD-PBE0": 17.5, "r²SCAN": 20.6, "PBEsol": 15.2, "PBEsol on the mesh": 15.5}, "principal_values_in_HSE06_MHz": [-45.0, -45.0, 13.1], "axis_of_b_in_HSE06": "-0.58 -0.58 0.58"}, {"nucleus": "¹¹⁵In", "count": 1, "role": "the one with the most spin in HSE06", "place_Å": "1.64 1.63 -1.64", "neighbours": "1 H at 2.32 Å and 3 P at 2.55 Å", "spin_on_each_atom": {"HSE06": 0.266, "DD-PBE0": 0.241, "r²SCAN": 0.254, "PBEsol": 0.213, "PBEsol on the mesh": 0.215}, "spin_in_its_sphere_in_HSE06": {"s": 0.088, "p": 0.231, "d": 0.005}, "isotropic_a_MHz": {"HSE06": 2134, "DD-PBE0": 1908, "r²SCAN": 2120, "PBEsol": 1604, "PBEsol on the mesh": 1623}, "axial_b_MHz": {"HSE06": 135, "DD-PBE0": 124, "r²SCAN": 135, "PBEsol": 109, "PBEsol on the mesh": 110}, "principal_values_in_HSE06_MHz": [2404, 1999, 1999], "axis_of_b_in_HSE06": "-0.58 -0.58 0.58"}, {"nucleus": "¹¹⁵In", "count": 3, "place_Å": "4.52 4.51 -1.54", "from_the_nearest_atom_with_the_most_spin_Å": 4.07, "neighbours": "4 P at 2.55 to 2.56 Å", "spin_on_each_atom": {"HSE06": 0.019, "DD-PBE0": 0.019, "r²SCAN": 0.018, "PBEsol": 0.019, "PBEsol on the mesh": 0.018}, "spin_in_its_sphere_in_HSE06": {"s": 0.006, "p": 0.009, "d": 0.004}, "isotropic_a_MHz": {"HSE06": 160, "DD-PBE0": 168, "r²SCAN": 165, "PBEsol": 168, "PBEsol on the mesh": 166}, "axial_b_MHz": {"HSE06": 6.87, "DD-PBE0": 6.52, "r²SCAN": 6.97, "PBEsol": 5.94, "PBEsol on the mesh": 5.95}, "principal_values_in_HSE06_MHz": [173, 154, 152], "axis_of_b_in_HSE06": "-0.39 -0.39 0.83"}, {"nucleus": "³¹P", "count": 3, "place_Å": "0.06 3.05 -3.05", "from_the_nearest_atom_with_the_most_spin_Å": 2.55, "neighbours": "4 In at 2.55 Å", "spin_on_each_atom": {"HSE06": 0.062, "DD-PBE0": 0.062, "r²SCAN": 0.064, "PBEsol": 0.058, "PBEsol on the mesh": 0.059}, "spin_in_its_sphere_in_HSE06": {"s": 0.006, "p": 0.026, "d": 0.002}, "isotropic_a_MHz": {"HSE06": 114, "DD-PBE0": 106, "r²SCAN": 120, "PBEsol": 93.9, "PBEsol on the mesh": 92.6}, "axial_b_MHz": {"HSE06": 17.5, "DD-PBE0": 17.4, "r²SCAN": 17.8, "PBEsol": 16.0, "PBEsol on the mesh": 16.4}, "principal_values_in_HSE06_MHz": [149, 97.4, 94.7], "axis_of_b_in_HSE06": "0.38 -0.66 0.66"}, {"nucleus": "³¹P", "count": 3, "place_Å": "5.97 0.04 -5.97", "from_the_nearest_atom_with_the_most_spin_Å": 6.34, "neighbours": "4 In at 2.55 to 2.56 Å", "spin_on_each_atom": {"HSE06": 0.016, "DD-PBE0": 0.017, "r²SCAN": 0.018, "PBEsol": 0.018, "PBEsol on the mesh": 0.019}, "spin_in_its_sphere_in_HSE06": {"s": 0.003, "p": 0.008}, "isotropic_a_MHz": {"HSE06": 49.6, "DD-PBE0": 52.8, "r²SCAN": 55.5, "PBEsol": 58.2, "PBEsol on the mesh": 57.2}, "axial_b_MHz": {"HSE06": 4.95, "DD-PBE0": 5.17, "r²SCAN": 5.31, "PBEsol": 5.23, "PBEsol on the mesh": 5.4}, "principal_values_in_HSE06_MHz": [59.5, 45.0, 44.3], "axis_of_b_in_HSE06": "-0.62 0.49 0.62"}, {"nucleus": "³¹P", "count": 6, "place_Å": "0.03 -2.84 -2.91", "from_the_nearest_atom_with_the_most_spin_Å": 4.92, "neighbours": "4 In at 2.56 to 2.59 Å", "spin_on_each_atom": {"HSE06": 0.006, "DD-PBE0": 0.007, "r²SCAN": 0.006, "PBEsol": 0.008, "PBEsol on the mesh": 0.007}, "spin_in_its_sphere_in_HSE06": {"p": 0.002}, "isotropic_a_MHz": {"HSE06": 6.28, "DD-PBE0": 8.26, "r²SCAN": 6.24, "PBEsol": 10.0, "PBEsol on the mesh": 9.8}, "axial_b_MHz": {"HSE06": 1.74, "DD-PBE0": 1.93, "r²SCAN": 1.78, "PBEsol": 2.04, "PBEsol on the mesh": 1.92}, "principal_values_in_HSE06_MHz": [9.75, 4.56, 4.52], "axis_of_b_in_HSE06": "-0.36 0.64 0.68"}, {"nucleus": "³¹P", "count": 6, "place_Å": "5.92 0.03 5.84", "from_the_nearest_atom_with_the_most_spin_Å": 8.77, "neighbours": "4 In at 2.56 to 2.57 Å", "spin_on_each_atom": {"HSE06": 0.002, "DD-PBE0": 0.002, "r²SCAN": 0.002, "PBEsol": 0.003, "PBEsol on the mesh": 0.003}, "isotropic_a_MHz": {"HSE06": 5.6, "DD-PBE0": 7.53, "r²SCAN": 6.67, "PBEsol": 10.7, "PBEsol on the mesh": 11.6}, "axial_b_MHz": {"HSE06": 0.52, "DD-PBE0": 0.64, "r²SCAN": 0.58, "PBEsol": 0.78, "PBEsol on the mesh": 0.64}, "principal_values_in_HSE06_MHz": [6.64, 5.12, 5.05], "axis_of_b_in_HSE06": "0.59 0.19 0.78"}], "agreement_between_methods": {"about": "Each is against HSE06. The overlap is 1 − Σ|s − s′|/Σ(|s| + |s′|) over all atoms, and is 1 where their spins are the same. The counts and the mean are over the shells above that have a principal value of 5 MHz or more in HSE06, and the mean is of the changes' sizes, in the principal value whose axis lies nearest to that of HSE06's largest.", "DD-PBE0": {"overlap_of_the_atoms'_spins": 0.95, "shells_with_the_same_sign_of_a": "8 of 8", "same_strongest_shell": true, "mean_change_in_the_largest_principal_value_percent": 13}, "r²SCAN": {"overlap_of_the_atoms'_spins": 0.96, "shells_with_the_same_sign_of_a": "8 of 8", "same_strongest_shell": true, "mean_change_in_the_largest_principal_value_percent": 5}, "PBEsol": {"overlap_of_the_atoms'_spins": 0.89, "shells_with_the_same_sign_of_a": "8 of 8", "same_strongest_shell": true, "mean_change_in_the_largest_principal_value_percent": 29}}, "host_crystal": {"space_group": "F-43m", "primitive_cell_Å": ["2.9534 -2.9534 0.0000", "-2.9534 0.0000 -2.9533", "2.9534 2.9534 0.0000"], "supercell_matrix": [[-3, -6, -3], [-3, 0, 3], [-3, 0, -3]], "nearest_image_Å": 17.7}, "run_times": ["a rough start in PBEsol or PBEsol+U, an HSE06 relaxation, and the couplings in HSE06 and then in the three other methods, and in PBEsol on a mesh, in VASP (217 atoms): 14,509 s on 32 vCPUs (Intel Xeon)."]}